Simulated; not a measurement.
{"film": "amorphous Ga–Zn oxide (Ga:Zn = 1:1)", "defect": "one added H", "method": "Plane-wave PAW DFT in VASP 6.6.1, with the potentials In_d, Ga_d_GW, Zn, O and H, at 450 eV, in a periodic amorphous cell of about 72 metal atoms, made self-consistent at the one k-point (¼, ¼, ¼). Each run begins with a rough one in PBEsol, which in a charged cell gives a BRMIX warning, as it starts from neutral atoms. Every run is a single point at a structure that r²SCAN relaxed in our DFT code, in a cell that a learned potential had quenched. A defect's structure is a minimum from a search about one site. It needn't be the lowest there, nor its charge the stable one. The cell has one defect for about 100 O, and a uniform background cancels any charge. Its O are matched to the perfect film's by the least movement, which also names any vacant site, and a distance from the defect is from the nearest of that site and its H. r²SCAN and LAK are meta-GGAs, and HSE06 is a screened hybrid. A quadrupole coupling, as NMR sees it, is C_Q = eQV_zz/h, where V_zz is the largest principal value in size of the electric field gradient at the nucleus, with the atoms at rest and no spin. η is that tensor's asymmetry, from 0 to 1, and near 1 the sign of C_Q means little. Q is 2.85783 for ²H, −25.58 for ¹⁷O, 772 for ¹¹⁵In, 107 for ⁷¹Ga and 122 for ⁶⁷Zn, in mb (Pyykkö, Mol. Phys. 116, 1328, 2018), the last good to 8%. The cores are frozen, so their polarisation is left out. The atoms described are any H, any hydroxyl's O, the nearest metal to any H on metal and, where electrons are trapped, the nearby metal or pair of metals whose spheres gain most s electrons in r²SCAN. Beside an H, those must also match the metals that hold the electrons in our DFT code. If that leaves no O or no metal, the most changed one is added, which is that within 4 Å whose 1s level the defect moves most, up or down. In, Ga and Zn count as bonded to O within 2.65, 2.35 and 2.5 Å, and to H within 2.45, 2.2 and 2.25, and H to O within 1.3.", "film's_making": "The film is modelled by 8 cubic, periodic and stoichiometric cells of 162 atoms, with no surface and no hydrogen of their own. A learned potential cooled each from a melt, at 10 K/ps from 1,900 to 700 K, at no pressure. r²SCAN relaxed the cells to zero pressure, though a cube keeps a shear stress of about 1 GPa, and aged them: it put a vacancy (neutral, and +2) or a proton at each O, or a hydride beside each metal atom, relaxed, undid that and relaxed again, and kept any form that was over 0.04 eV lower with no O–O or metal–metal bond. A wider search can still find lower ones. A sputtered or ALD film isn't made so, and its structure may differ.", "known_errors": "Against PySCF's r²SCAN with all electrons in 11 small molecules, the gradients at In, Ga and Zn were on average 10 to 12% too small with the usual potentials, and 2 to 4% with semicore ones, which free the next s and p shells. With either they were about 4% too small at O, and 3% too large at H. In four cells of amorphous InGaZnO₄, semicore potentials raised In's by 10%, Ga's by 9% and Zn's by 4%. No value here is corrected for that. In five defects' cells with the usual potentials, a cutoff of 600 eV or four k-points moved an element's in r²SCAN by under 1% on average. No larger cell was tried, and no second code has repeated a film.", "lab_check": "Against seven measured couplings of Zn, Ga and O in crystalline oxides and hydroxides, r²SCAN's median miss was 20%, which misses our bar of 15%, LAK's 20% and HSE06's 18%. r²SCAN's were 20 to 26% too small at three Ga, 43% at the one Zn, and up to 17% too large at three O. With semicore potentials, which we tried afterwards, its median miss was 18%. We found none at In or H, or in a film.", "series": "Quadrupole couplings: added H atoms in amorphous Ga–Zn oxide (Ga:Zn = 1:1)", "cell": {"name": "cell 7, site 150", "atoms_with_no_defect": "Ga36 Zn36 O90", "side_Å": 12.69, "film's_density_g/cm³": 5.17}, "charge": "−1", "hydrogen_is": "a hydroxyl", "atoms_within_4_Å_of_the_defect_or_described_below,_by_their_numbers_in_this_cell,_xyz_in_Å": "H 162: 0.00 0.00 0.00; O 119: -0.69 0.51 -0.49; O 158: 0.98 -1.27 0.52; Zn 68: -0.45 0.28 -2.50; Ga 3: -0.80 2.43 -0.49; Zn 65: 1.56 -1.86 -1.22; Zn 43: -0.29 -2.57 1.02; Ga 23: 1.72 2.15 0.84; Ga 17: -0.02 1.42 2.60; Ga 1: 2.35 -0.76 1.64; O 96: 1.04 2.72 -0.79; O 154: 2.88 0.67 0.58; O 143: -0.09 -0.43 3.15; O 88: 0.49 -1.58 -2.75; O 111: -1.15 -3.11 -0.69; O 150: -2.38 -0.31 -2.56; O 133: -2.59 2.35 0.42; O 160: -1.55 2.35 -2.16; Zn 49: -2.48 -2.02 -1.61; O 104: -1.94 1.27 3.03; Ga 27: -1.87 -1.01 3.17; O 129: 0.99 0.99 -3.60; Ga 4: -3.23 1.26 1.73; O 137: -1.84 -2.67 2.14; O 85: 3.34 -1.00 -1.81", "about_this_form": ["Its H is bonded as at charge +1, and metals nearby trap the two further electrons. Except in Ga-rich films with no In, such forms nearly always lie over their site's form at +1 in HSE06, even with the Fermi level at the conduction edge."], "nuclei": [{"nucleus": "²H of atom 162", "is": "a hydroxyl's H", "neighbours_(and_how_many_O_each_metal_has)": "nearest O at 0.984 and 1.69 Å; its O has Ga at 1.93 Å (5 O), Zn at 2.04 Å (5 O)", "C_Q_MHz": {"r²SCAN": 0.229, "LAK": 0.227, "HSE06": 0.23}, "η": {"r²SCAN": 0.05, "LAK": 0.05, "HSE06": 0.05}}, {"nucleus": "¹⁷O of atom 119", "is": "a hydroxyl's O", "neighbours_(and_how_many_O_each_metal_has)": "Ga at 1.93 Å (5 O), Zn at 2.04 Å (5 O); H at 0.984 Å", "from_the_defect_Å": 0.98, "in_the_perfect_film": "Ga at 1.83 Å (4 O), Ga at 1.90 Å (4 O), Ga at 1.93 Å (5 O)", "moved_from_there_Å": 2.25, "in_the_perfect_film_in_r²SCAN": {"C_Q_MHz": 5.74, "η": 0.3}, "C_Q_MHz": {"r²SCAN": -5.08, "LAK": -5.19, "HSE06": -5.23}, "η": {"r²SCAN": 0.8, "LAK": 0.7, "HSE06": 0.8}}, {"nucleus": "⁷¹Ga of atom 17", "is": "a metal with a share of the trapped electrons", "neighbours": "O at 1.87, 1.93 and 1.97 Å; nearest metal Ga at 2.58 Å", "from_the_defect_Å": 2.96, "in_the_perfect_film": "O at 1.82, 1.83, 1.85 and 1.88 Å; nearest metal Zn at 2.83 Å", "moved_from_there_Å": 0.39, "s_electrons_gained_in_r²SCAN": 0.1, "in_the_perfect_film_in_r²SCAN": {"C_Q_MHz": 24.5, "η": 0.31}, "C_Q_MHz": {"r²SCAN": 32.4, "LAK": 33.3, "HSE06": 33.4}, "η": {"r²SCAN": 0.43, "LAK": 0.49, "HSE06": 0.46}}, {"nucleus": "⁷¹Ga of atom 23", "is": "a metal with a share of the trapped electrons", "neighbours": "O at 1.86, 1.87 and 1.89 Å; nearest metal Ga at 2.58 Å", "from_the_defect_Å": 2.88, "in_the_perfect_film": "O at 1.82, 1.82, 1.83 and 1.90 Å; nearest metal Ga at 2.77 Å", "moved_from_there_Å": 0.47, "s_electrons_gained_in_r²SCAN": 0.06, "in_the_perfect_film_in_r²SCAN": {"C_Q_MHz": 23.3, "η": 0.36}, "C_Q_MHz": {"r²SCAN": 10.1, "LAK": 10.5, "HSE06": 10.6}, "η": {"r²SCAN": 0.83, "LAK": 0.98, "HSE06": 0.88}}], "other_atoms_within_4_Å": {"columns": "the atom (and its neighbours), its distance from the defect in Å, C_Q in MHz in the perfect film in r²SCAN, the same here in r²SCAN, LAK and HSE06, and η here in r²SCAN", "rows": ["O 158 (GaZn2) 1.69 3.80 -3.17 -3.04 -3.25 0.92", "Zn 68 (5 O, was 4 O) 2.56 45.8 -21.8 -22.2 -22.8 0.45", "Ga 3 (5 O) 2.61 16.8 -12.2 -12.4 -12.7 0.43", "Zn 65 (4 O) 2.72 23.7 21.4 21.7 22.0 0.93", "Zn 43 (4 O) 2.78 27.8 28.7 29.0 28.9 0.91", "Ga 1 (4 O) 2.96 -23.6 -23.8 -23.9 -25.0 0.57", "O 96 (Ga2Zn) 3.01 4.07 5.19 4.88 5.36 0.45", "O 154 (Ga3) 3.01 5.39 5.45 5.07 5.66 0.73", "O 143 (Ga2Zn) 3.18 4.64 4.38 4.16 4.46 0.93", "O 88 (GaZn2) 3.21 4.17 -3.75 -3.53 -3.93 0.96", "O 111 (GaZn2) 3.39 3.90 4.16 3.99 4.24 0.34", "O 150 (Zn4) 3.50 0.66 -0.70 -0.61 -0.74 0.23", "O 133 (Ga3) 3.52 5.23 4.79 4.54 4.92 0.48", "O 160 (Ga2Zn2) 3.55 -2.97 -2.56 -2.41 -2.76 0.90", "Zn 49 (4 O) 3.58 22.7 24.1 24.6 24.5 0.65", "O 104 (Ga3Zn, was Ga2Zn) 3.81 2.64 1.55 1.53 1.59 0.29", "Ga 27 (5 O, was 4 O) 3.82 17.3 16.4 16.6 17.2 0.67", "O 129 (GaZn2) 3.86 5.18 5.08 4.68 5.27 0.39", "Ga 4 (4 O) 3.87 22.0 24.5 24.5 25.4 0.34", "O 137 (GaZn3) 3.88 1.67 2.13 2.02 2.20 0.75", "O 85 (GaZn3) 3.93 3.12 3.11 2.96 3.21 0.43"]}, "run_times": ["r²SCAN ground state, with core levels and field gradients, in VASP, 2 runs (162 to 163 atoms): 632 to 645 s each on 16 vCPUs (AMD EPYC).", "LAK ground state, with core levels and field gradients, in VASP (163 atoms): 417 s on 16 vCPUs (Intel Xeon).", "HSE06 ground state, with core levels and field gradients, in VASP (163 atoms): 4,126 s on 16 vCPUs (AMD EPYC)."]}